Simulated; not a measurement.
{"formula": "Sr2Au6ZnSn", "space_group": "C2/m", "property": "relaxed structure and formation energy", "method": {"name": "r²SCAN", "program": "dft", "known_error": "On alloys and other crystals with few anions or none in our tests, it missed measured formation enthalpies by 0.05 eV per atom and volumes by 1.5% on average. Its competing phases and elements may have used any of our builds. Put on one zero, their energies agreed within 0.13 meV per atom in nine of ten, but about one magnetic run in fifty ended in another state."}, "notes": ["A learned potential took the relaxation's first steps, and DFT finished it. No distortion of lower symmetry was looked for, except any that an order of spins or orbitals brings, so the crystal may be unstable against one.", "The values with spin–orbit coupling rest on a further run, with no atom moved. All the others leave it out.", "The hull is built from a list of measured and predicted phases of these elements, in the same method. Most of those were relaxed by a learned potential and then loosely by DFT, which in a few left the potential's cell as it was.", "In our tests the cohesive energies of 22 transition metals missed by 0.4 eV per atom on average, and a compound carries its elements' errors in proportion.", "The states at the Fermi level are averaged over about 0.1 eV.", "A label such as Au1 counts that element's sites, in the structure's order.", "The formation energy is relative to fcc Sr (ferromagnetic in r²SCAN, unlike the real metal; the moments lower that metal by about 8 meV per Sr atom), fcc Au, hcp Zn and grey Sn.", "Our list of phases has no other structure of this formula, so none was compared.", "r²SCAN puts grey tin, the reference for Sn, about 0.1 eV per atom too far below white tin, the metal (against the real difference in Mehl et al., arXiv:2010.07168). So a metal's formation energy can be about 0.1 eV too high for each Sn atom, as our fit to measured intermetallics also finds, with a wide scatter. That changes its energy above the hull only where elemental Sn is a competing phase."], "structure": {"cell": {"a": 13.153, "b": 5.588, "c": 9.101, "beta": 134.01}, "sites": [["Sr", "4i", 0.249, 0, 0.789], ["Au", "4i", 0.2437, 0, 0.3903], ["Au", "8j", 0.0024, 0.2491, 0.7638], ["Zn", "2a", 0, 0, 0], ["Sn", "2d", 0, 0.5, 0.5]], "relaxed_in": "r²SCAN", "before_relaxation": {"source": "a calculated one from the Alexandria database", "space_group": "C2/m", "cell": {"a": 13.263, "b": 5.629, "c": 9.249, "beta": 134}, "sites": [["Sr", "4i", 0.2499, 0, 0.7871], ["Au", "4i", 0.2435, 0, 0.3923], ["Au", "8j", 0.0065, 0.2489, 0.7671], ["Zn", "2a", 0, 0, 0], ["Sn", "2d", 0, 0.5, 0.5]]}}, "values": {"formation_energy_eV_per_atom": -0.5, "energy_above_hull_meV_per_atom": 87, "cohesive_energy_eV_per_atom": 3.39, "band_gap_eV": 0.0, "states_at_fermi_level_per_eV_per_atom": 0.3, "unenhanced_sommerfeld_coefficient_mJ_per_K2_per_mol_of_atoms": 0.7, "density_g_per_cm3": 10.64, "volume_Å3_per_atom": 24.05, "magnetic_order": "none", "formation_energy_with_spin_orbit_eV_per_atom": -0.5, "band_gap_with_spin_orbit_eV": 0.0, "states_at_fermi_level_with_spin_orbit_per_eV_per_atom": 0.3, "dimensions_of_bonding": 3, "is_polar": false, "nearest_neighbours_Å": {"Au–Zn": 2.58, "Au–Sn": 2.76, "Sr–Au": 3.27}, "neighbours": {"Sr": "11 Au at 3.27 to 3.88 Å, 2 Sn at 3.67 Å and 2 Zn at 3.69 Å", "Au1": "1 Zn at 2.66 Å, 1 Sn at 2.77 Å, 6 Au (2 at 2.84, 2 at 3.00 and 2 at 3.37 Å) and 3 Sr (2 at 3.27 and 1 at 3.58 Å)", "Au2": "1 Zn at 2.58 Å, 1 Sn at 2.76 Å, 4 Au at 2.78 to 3.00 Å and 4 Sr at 3.28 to 3.88 Å", "Zn": "6 Au (4 at 2.58 and 2 at 2.66 Å) and 4 Sr at 3.69 Å", "Sn": "6 Au (4 at 2.76 and 2 at 2.77 Å) and 4 Sr at 3.67 Å"}, "lowest_mixture_of_other_formulas": [{"formula": "Sr3Au8Sn3", "space_group": "Pnnm", "share_of_atoms": 0.467, "formation_energy_eV_per_atom": -0.597, "structure_is_from": "the Materials Project"}, {"formula": "Sr2Au6Zn3", "space_group": "R-3c", "share_of_atoms": 0.367, "formation_energy_eV_per_atom": -0.593, "structure_is_from": "the Materials Project"}, {"formula": "SrAu5", "space_group": "P6/mmm", "share_of_atoms": 0.133, "formation_energy_eV_per_atom": -0.482, "structure_is_from": "the Materials Project"}, {"formula": "SrAu2", "space_group": "Imma", "share_of_atoms": 0.033, "formation_energy_eV_per_atom": -0.793, "structure_is_from": "the Materials Project"}], "energy_above_that_mixture_meV_per_atom": 87}, "notes_on_the_results": {"notes": ["No lower state came from starting with parallel spins.", "Its electrons could fill whole bands, but these overlap the next by at least 1.04 eV."]}, "run_times": {"relaxation_and_ground_state": ["The learned potential PET-MAD, first guess at the structure, which DFT may not use (10 atoms): 19 s on 4 vCPUs (AMD EPYC).", "r²SCAN single point, 2 runs (10 atoms): 18 s (45 k-points, spin-polarised) and 25 s (160 k-points, light settings) on 4 vCPUs (Intel Xeon).", "r²SCAN single point, 3 runs (10 atoms): from 9 s to 15 s (both of those: 160 k-points, spin-polarised, light settings) on 16 vCPUs (Intel Xeon), summing to 39 s.", "r²SCAN relaxation, 2 runs (10 atoms): 15 s (360 k-points, 4 steps) and 18 s (160 k-points, 5 steps) on 16 vCPUs.", "r²SCAN single point with band energies (10 atoms, 180 k-points, bands at 242 k-points): 17 s on 16 vCPUs (AMD EPYC).", "r²SCAN single point with density of states (10 atoms, 108 k-points, 864-point k-mesh for the density of states): 13 s on 16 vCPUs (Intel Xeon).", "r²SCAN+SOC single point with density of states (10 atoms, 108 k-points, 864-point k-mesh for the density of states): 95 s on 16 vCPUs (Intel Xeon).", "Together these used 57 vCPU-minutes."]}}